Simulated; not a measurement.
{"fragment": "RhOCp", "formula": "RhC5H5O", "abbreviations": {"Cp": "cyclopentadienyl, C5H5"}, "face": "Rh(111)", "about": "Part of a network of reactions for the thermal atomic layer deposition of Rh on itself. The slab was cut from the crystal at rev-vdW-DF2's lattice (a = 3.811 Å), and is 6.6 Å thick, with its lowest 50% of atoms held. In rev-vdW-DF2's tests of this slab with Cl, CO and an adatom, a finer k-mesh than the energies' moved an energy of adsorption by up to 0.01 eV (0.6%), a wider cell (where the site was the same) by 0.04 eV (2.1%), and more held layers by 0.06 eV (3.0%), where the percentages are of those energies' mean size. The clean slab has no moment in rev-vdW-DF2, but r²SCAN+rVV10 has a magnetic state that is 3 meV an atom lower, which isn't used.", "method": "Plane-wave PAW DFT. rev-vdW-DF2 made the structures and vibrations, from starts that learned potentials proposed, and r²SCAN+rVV10, optB88-vdW and RPBE are single points on those structures. optB88-vdW is close kin to rev-vdW-DF2, so their agreement shows little, and RPBE has no dispersion, so it binds large fragments too weakly. A star marks what is adsorbed. Each fragment is alone in its cell on a clean face, where a film that grows is crowded and rough. Energies are electronic, with no zero-point energy unless they say so. The slab is Rh64, with its lowest 32 atoms held, in a cell of 1.01 nm² by 25 Å, with a dipole correction. Its k-mesh is 2×2 shifted for structures and 3×3 shifted for energies, which are extrapolated from a Gaussian smearing of 0.2 eV. Each energy had a search for lower electronic states. rev-vdW-DF2's also tested for a magnet, and the other methods have spin only where it found one. Free molecules and solids were relaxed in rev-vdW-DF2 too, in cells and meshes of their own, and each method has one cutoff for them and the slab. Atoms count as bonded within 1.22 times the sum of their covalent radii plus 0.1 Å, and hollows of different stacking aren't told apart. Wavenumbers are with the slab held still, so by the reduced mass the stretch of a bond to one of its atoms is too low, by up to about half where that atom is much the lighter.", "search": "The learned potential PET-MAD relaxed 64 starts, which were made by docking it at random sites. It then tried 32 changes to the lowest. Another learned potential relaxed 96 more starts. DFT relaxed 5 of the proposed structures.", "known_errors": ["Against 9 binding energies of H, O and small molecules on Ru, Rh and Ir, derived from measurements, the mean absolute error was 0.33 eV (29% of the mean size) in rev-vdW-DF2, 0.49 (43%) in r²SCAN+rVV10, 0.33 (29%) in optB88-vdW and 0.29 (25%) in RPBE. In rev-vdW-DF2, all of them were too strong. RPBE's error is mostly that of NH₃ and two alkanes, which it binds too weakly or not at all. In rev-vdW-DF2, 7 differences between them of over 0.2 eV (0.61 on average) were 25% off, and 100% had the right sign. So rev-vdW-DF2 missed our pass mark (0.2 eV and 25%, with differences under 50% off and 85% right in sign). Trends between faces are barely tested. No measured case had a halogen, a precursor or a large ligand, or was on Mo or a compound.", "In all 26 whole reactions that were checked against tabulated enthalpies (of metal halides, carbonyls and RuO₄), all four methods put the way from the gaseous precursor to the film too far uphill, by a mean 1.6 to 1.9 eV a molecule (47% to 57% of the mean size). Their spread doesn't show this error, and how it's shared among the steps is unknown.", "A random 75 early fragments were searched again, about three times as hard and from another seed. In rev-vdW-DF2 that found a state over 0.1 eV lower (3% of a mean formation energy) in 6 of them, by at most 0.8 eV. The larger ones among them had had about 50 to 65 starts on PET-MAD, where later ones have 112."], "first_starts_that_became_something_else_on_PET-MAD": {"Rh(Cp)* + O*": 3, "Rh(cyclo[CHCHCHCHCHO])*": 1}, "formation_energy_eV": {"reaction": "Rh(solid) + 5 CH4(g) + H2O(g) → RhO(Cp)* + 8.5 H2(g)", "rev-vdW-DF2": 5.56, "r²SCAN+rVV10": 6.07, "optB88-vdW": 5.46, "RPBE": 7.18, "range": "1.72 eV, 28% of their mean size (0.61 eV without RPBE)", "signs": "agree"}, "in_rev-vdW-DF2": {"bonded": "Rh to 3 Rh; O to 2 Rh", "bonds_to_the_slab_Å": {"Rh1–Rh(s)": [2.56, 2.63, 2.71], "O12–Rh(s)": [2.0, 2.02]}, "own_bonds_Å": {"Rh1–C2": 2.25, "Rh1–C4": 2.21, "C2–C4": 1.44, "Rh1–C6": 2.19, "C4–C6": 1.43, "Rh1–C8": 2.19, "C6–C8": 1.44, "Rh1–C10": 2.23, "C2–C10": 1.42, "C8–C10": 1.44, "Rh1–O12": 2.02}, "bader_charge_e": -0.29, "bader_charges_e": {"Rh1": 0.49, "C2": -0.07, "C4": -0.09, "C6": -0.08, "C8": -0.08, "C10": -0.07, "O12": -0.79}, "work_function_eV": {"clean": 5.43, "with_it": 4.32}, "d_band_centre_of_the_bonded_atoms_when_clean_eV": -1.77, "largest_move_of_a_slab_atom_Å": 0.13, "wavenumbers_cm-1": "45 48 64 100 118 137 288 294 340 346 447 459 544 558 784 799 804 810 820 882 884 983 993 1036 1041 1096 1243 1327 1329 1393 1404 3120 3129 3138 3148 3156", "poses_and_their_eV_above_it_on_the_structures_mesh": [["Rh to 3 Rh; O to 2 Rh", 0.0], ["Rh to 3 Rh; O to 3 Rh", 0.02], ["Rh to 3 Rh; O to 3 Rh", 0.16]], "structure_Å": "Rh1 0.00 0.00 2.12; C2 -0.84 1.21 3.83; H3 -1.86 1.56 3.85; C4 0.28 1.90 3.23; H5 0.25 2.89 2.78; C6 1.44 1.07 3.38; H7 2.44 1.31 3.03; C8 1.04 -0.14 4.04; H9 1.69 -0.97 4.29; C10 -0.36 -0.04 4.32; H11 -0.97 -0.81 4.79; O12 -0.83 -1.75 1.59; Rh(s) -1.57 -0.63 0.10; Rh(s) 1.28 -0.64 0.00; Rh(s) -0.15 1.71 0.03; Rh(s) -0.14 -2.95 0.11"}, "run_times": ["a search for a fragment's poses with the learned potential PET-MAD (76 atoms): 205 s on 16 vCPUs (AMD EPYC).", "relaxations with a learned potential, and not DFT (76 atoms): 14 s on one shared H100.", "rev-vdW-DF2 relaxation of a slab, 6 runs (64 to 76 atoms): 27 to 383 s each on 16 vCPUs (AMD EPYC).", "rev-vdW-DF2 single point on a slab, with a search for lower electronic states, 4 runs (64 to 76 atoms): 18 to 276 s each on 16 vCPUs (AMD EPYC).", "r²SCAN+rVV10 single point on a slab, with a search for lower electronic states, 2 runs (64 to 76 atoms): 101 to 123 s each on 16 vCPUs (AMD EPYC).", "optB88-vdW single point on a slab, with a search for lower electronic states, 2 runs (64 to 76 atoms): 40 to 57 s each on 16 vCPUs (AMD EPYC).", "RPBE single point on a slab, with a search for lower electronic states, 2 runs (64 to 76 atoms): 29 to 43 s each on 16 vCPUs (AMD EPYC).", "rev-vdW-DF2 force constants of an adsorbate by finite differences in the DFT code, 2 runs (76 atoms): 454 to 509 s each on 16 vCPUs (AMD EPYC)."]}